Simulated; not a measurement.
{"formula": "CrTiO4", "space_group": "P2/c", "property": "relaxed structure and formation energy", "method": {"name": "r²SCAN+U (U = 1 eV on Cr and 1.4 eV on Ti)", "program": "dft", "known_error": "On oxides and halides with a U in our tests, it missed measured formation enthalpies by 0.03 eV per atom and volumes by 1% on average. Its competing phases and elements may have used any of our builds. Put on one zero, their energies agreed within 0.13 meV per atom in nine of ten, but about one magnetic run in fifty ended in another state."}, "notes": ["A learned potential took the relaxation's first steps, and DFT finished it. No distortion of lower symmetry was looked for, except any that an order of spins or orbitals brings, so the crystal may be unstable against one.", "The hull is built from a list of measured and predicted phases of these elements, in the same method. Most of those were relaxed by a learned potential and then loosely by DFT, which in a few left the potential's cell as it was.", "The energies of the metals with a U, and of O₂, F₂ and Cl₂, each have a shift that is fitted to measured formation enthalpies.", "A label such as O1 counts that element's sites, in the structure's order.", "The formation energy is relative to Cr's fitted energy, Ti's fitted energy and O₂'s fitted energy.", "r²SCAN+U can choose the wrong magnetic order, or give one to a crystal that really has none."], "caution": "Some of these results are doubtful; see the notes after them.", "structure": {"cell": {"a": 4.447, "b": 5.384, "c": 4.93, "beta": 91.93}, "sites": [["Cr", "2e", 0, 0.1534, 0.25], ["Ti", "2f", 0.5, 0.6695, 0.25], ["O", "4g", 0.2252, 0.1177, 0.9196], ["O", "4g", 0.2679, 0.3764, 0.4094]], "relaxed_in": "r²SCAN+U (U = 1 eV on Cr and 1.4 eV on Ti)", "before_relaxation": {"source": "a calculated one from the Alexandria database", "space_group": "P2/c", "cell": {"a": 4.505, "b": 5.459, "c": 4.987, "beta": 91.76}, "sites": [["Cr", "2e", 0, 0.1531, 0.25], ["Ti", "2f", 0.5, 0.6679, 0.25], ["O", "4g", 0.2269, 0.119, 0.9175], ["O", "4g", 0.27, 0.3771, 0.411]]}}, "values": {"formation_energy_eV_per_atom": -2.623, "energy_above_hull_meV_per_atom": 67, "band_gap_eV": 0.2, "gap_is_direct": false, "least_direct_gap_eV": 0.32, "density_g_per_cm3": 4.61, "volume_Å3_per_atom": 9.83, "magnetic_order": "ferromagnetic", "kind_of_order_is_decided_in_this_method": true, "net_moment_μB_per_formula_unit": 2.0, "dimensions_of_bonding": 3, "is_polar": false, "nearest_neighbours_Å": {"Cr–O": 1.85, "Ti–O": 1.89}, "neighbours": {"Cr": "6 O (2 at 1.85, 2 at 1.94 and 2 at 1.95 Å) [CrO₆ octahedron, angles 81 to 99°]", "Ti": "6 O (2 at 1.89, 2 at 1.96 and 2 at 2.06 Å) [TiO₆ octahedron, angles 80 to 105°]", "O1": "1 Ti at 1.89 Å and 2 Cr at 1.94 and 1.95 Å", "O2": "1 Cr at 1.85 Å and 2 Ti at 1.96 and 2.06 Å"}, "shortest_distances_of_other_pairs_Å": {"Cr–Cr": 2.97, "Ti–Ti": 3.07, "Cr–Ti": 3.4}, "lowest_mixture_of_other_formulas": [{"formula": "CrO2", "space_group": "P4_2/mnm", "share_of_atoms": 0.5, "formation_energy_eV_per_atom": -2.077, "structure_is_from": "the Materials Project"}, {"formula": "TiO2", "space_group": "I4_1/amd", "share_of_atoms": 0.5, "formation_energy_eV_per_atom": -3.301, "structure_is_from": "the Materials Project"}], "energy_above_that_mixture_meV_per_atom": 67}, "notes_on_the_results": {"notes": ["Through its 6 O, Cr shares edges with 2 Cr, and corners with 8 Ti. Through its 6 O, Ti shares edges with 2 Ti, and corners with 8 Cr.", "Another structure of this formula, one from Alexandria in space group P2_1/c, lies 17 meV per atom below the crystal. That structure has a formation energy of −2.639 eV per atom and 10.0 Å³ per atom, and is listed with 12 atoms in its primitive cell. On its own mesh of k-points, that structure's gap is zero in r²SCAN+U (a full calculation may find another magnetic order, and a gap that differs by about 1 eV).", "The TiO₂ in the mixture lies 8 meV per atom below its usual form, which is in space group P4_2/mnm (COD 9001681).", "Occupations of the d shells' natural orbitals, out of 1 for each spin, with U = 1 eV on Cr and 1.4 eV on Ti: Cr, majority 0.97, 0.96, 0.44, 0.41, 0.35 and minority 0.32, 0.30, 0.19, 0.13, 0.12; Ti, majority 0.30, 0.29, 0.20, 0.16, 0.15 and minority 0.28, 0.27, 0.17, 0.15, 0.13.", "The electrons with a U may settle in several states, and this is the lowest that a search found in this cell.", "The band gap is indirect, from the zone-boundary point k = (0, 0.5, 0) to a point near k = (0.18, 0, 0.39). Both edges of the gap belong to the majority spin. The least direct gap within one spin lies at a point near k = (0.29, 0.3, 0.21). Here k is in the reciprocal axes of the conventional cell.", "In our tests on oxides of tetravalent or pentavalent Cr, so narrow a gap in r²SCAN with a U was typically a quarter of HSE06's. So it may be several times too narrow, though the only one that we could set against measurement was too wide."]}, "run_times": {"relaxation_and_ground_state": ["The learned potential PET-OMat, first guess at the structure, which DFT may not use (12 atoms): 11 s on 4 vCPUs (AMD EPYC).", "r²SCAN+U single point, 18 runs (12 atoms): from 8 s (48 k-points, spin-polarised, light settings) to 38 s (90 k-points, spin-polarised) on 4 vCPUs (AMD EPYC), summing to 5.8 min.", "r²SCAN+U single point, 21 runs (spin-polarised): from 7 s (12 atoms, 200 k-points, light settings) to 30 s (48 atoms, 48 k-points, light settings) on 16 vCPUs (AMD EPYC), summing to 5.1 min.", "r²SCAN+U search for the lowest filling of the orbitals, 2 runs (12 atoms, 24 k-points, spin-polarised, light settings): 7 to 29 s each on 4 vCPUs (AMD EPYC).", "r²SCAN+U relaxation, 2 runs (spin-polarised): 18 s (12 atoms, 160 k-points, 8 steps) and 27 s (24 atoms, 168 k-points, 5 steps) on 16 vCPUs (AMD EPYC).", "r²SCAN+U single point with band energies, 3 runs (12 atoms, 336 k-points, spin-polarised): from 12 s (bands at 46 k-points) to 17 s (bands at 306 k-points) on 16 vCPUs (AMD EPYC), summing to 43 s.", "Together these used 2.2 vCPU-hours."]}}